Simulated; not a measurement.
{"formula": "Na3Ca2RhO6", "space_group": "C2/m", "property": "refractive index and optical absorption", "method": {"name": "r²SCAN by independent particles, moved to HSE06's gap, without excitons, local fields, phonons or spin–orbit coupling", "program": "dft", "known_error": "We have no test on magnets, and in our tests on 54 other crystals with direct gaps over 1.2 eV, it missed the refractive index measured below the gap by 3% on average."}, "notes": ["The onsets share the error of HSE06's gap. In our one test on a magnet of a 4d or 5d metal HSE06's gap was about 2 eV wider than the measured one, and in 44 magnetic insulators of 3d metals it missed by 0.7 eV on average.", "The remaining notes are on the crystal's structure and ground state.", "r²SCAN can choose the wrong magnetic order, or give one to a crystal that really has none."], "caution": "Some of these results are doubtful; see the notes after them.", "values": {"refractive_index_at_long_wavelengths": 2.27, "electronic_permittivity": 5.15, "refractive_index_at_589_nm": 1.47, "refractive_index_at_589_nm_by_polarisation": {"along b": 0.45, "at 6° from a": 1.54, "nearly perpendicular to the ab plane": 2.42}, "birefringence_at_long_wavelengths": 0.272, "birefringence_at_589_nm": 1.976, "abbe_number": null, "onset_of_direct_absorption_at_1_per_μm_eV": 1.8, "onset_above_band_gap_eV": 0.04, "onset_of_direct_absorption_at_10_per_μm_eV": 1.81, "direct_absorption_at_589_nm_per_μm": 0.11, "efficiency_of_an_ideal_solar_cell_0.5_μm_thick_by_direct_absorption_percent": 21.3}, "structure": {"cell": {"a": 5.652, "b": 9.797, "c": 5.721, "beta": 109.16}, "sites": [["Na", "2a", 0, 0, 0], ["Na", "4g", 0, 0.337, 0], ["Ca", "4h", 0, 0.1694, 0.5], ["Rh", "2d", 0, 0.5, 0.5], ["O", "4i", 0.2849, 0, 0.7027], ["O", "8j", 0.2214, 0.3525, 0.7185]], "relaxed_in": "r²SCAN", "starting_structure": "a calculated one from the Alexandria database"}, "ground_state": {"method": "r²SCAN", "program": "dft", "energy_above_hull_meV_per_atom": 16, "magnetic_order": "antiferromagnetic"}, "notes_on_the_results": {"notes": ["Every transition is moved up by 1.40 eV, which makes the least direct gap 1.80 eV, as in HSE06. The band gap in HSE06 is 1.76 eV, and without phonons nothing is absorbed between the two.", "The transition across r²SCAN's least direct gap is weak: its Kane energy 2|p|²/m is 0.03 eV, as a mean over polarisations. No transition at that point up to 3.0 eV higher has a mean Kane energy of 1 eV. But absorption is strong just above that gap, so the transition across the least direct gap doesn't describe the edge.", "Some polarisation reaches 1 per μm at 1.80 eV, and at 2.27 eV all of them do, a spread of 0.47 eV. The first polarisation lies along b and the last along b, 0° apart. In between, the strongest absorption falls back to 0.01 per μm, at 2.14 eV.", "Up to 9 eV, the mean ε₂, smoothed by 0.1 eV, has peaks of 7.0 at 1.9 eV, 4.3 at 3.1 eV, 5.7 at 5.9 eV and 6.3 at 7.6 eV.", "Light of 589 nm lies above the direct gap, so the index there is the real part of a complex one, which we haven't tested and which can change fast with the wavelength. The mean index doesn't rise from 656 nm to 486, where it is 3.14 and 2.41, so it has no Abbe number.", "The mean indices, the absorption, its onsets and the efficiency are from n and k averaged over the three principal polarisations, whose permittivities are the eigenvalues of the complex tensor. The electronic permittivity is the mean of those eigenvalues in the static limit, and so needn't be the mean index squared. At 589 nm the three polarisations have indices of 0.45, 1.54 and 2.42, and coefficients 4πk/λ of 0.20, 0.14 and under 0.01 per μm. The onsets that are given for single polarisations are for linear ones, which needn't be these. Where the polarisations differ much, a real film or powder can be far from their mean, depending on its grains' size and orientation. Strong transitions at lower photon energies push at least one polarisation's ε₁ near or below zero there. Local fields and those transitions' lifetimes would move and weaken that resonance, so the values at this wavelength are only rough.", "Sunlight (AM1.5G) offers 20.8 mA/cm² above the band gap of 1.76 eV, of which a film 500 nm thick on a mirror, with no reflection at its front, absorbs 15.9. With only the radiative loss of a perfect absorber with that gap, a film's efficiency would be 21.3%. That is as uncertain as the absorption near the edge.", "At photon energies where a polarisation has a negative ε₁ and an ε₂ under 0.05, it reflects light and hardly absorbs it, so its k counts as zero in the absorption, the onsets and the efficiency.", "The shift exceeds the gap that it corrects, so the strength of the absorption near the edge is uncertain. Where that absorption is strong, the index is uncertain too, even at long wavelengths. In a magnet one shift for all transitions is crude, and those within an ion's own shell, which colour many such crystals, are missing.", "HSE06 can hold up moments and open a false gap in a compound of a 4d or 5d metal that is really a metal, as many ruthenates and molybdates are.", "The remaining notes are on the crystal's structure and ground state.", "Without a U, the gap in r²SCAN of a compound with moments on an open d shell can be several times too narrow.", "The ground state leaves out spin–orbit coupling, which is strong on Rh, and can change or remove the moments, and with them the order and any gap."]}, "run_times": {"this_property": ["HSE06 single point with band energies (24 atoms, 30 k-points, bands at 12 k-points, spin-polarised): 68 s on 16 vCPUs (AMD EPYC).", "r²SCAN single point with independent-particle optics (24 atoms, 147 k-points, 197 bands, k·p interpolation between the k-points, spin-polarised): 91 s on 16 vCPUs (AMD EPYC).", "r²SCAN single point with independent-particle optics (24 atoms, 147 k-points, 1 k-point for the optics, 58 empty bands, spin-polarised): 54 s on 16 vCPUs (AMD EPYC).", "Together these used 57 vCPU-minutes."]}}